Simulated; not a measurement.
{"material": "amorphous Sb₂₃Ga₁₇Se₆₀", "nominal_atomic_percent": {"Ga": 17.0, "Sb": 23.0, "Se": 60.0}, "how_its_cells_were_made": "A learned potential (a NEP) cooled 6 melts of about 100 atoms (starting temperature 1200 K) at 0.7 K/ps, under 0.3 GPa, and another, PET-MAD, annealed them. VASP, in r²SCAN+rVV10 without spin, then relaxed each glass's atoms and volume at 0 K. The melts were cooled under a load, which was chosen to bring six trial glasses near their measured densities. So fast a quench leaves more disorder than a real glass has, and the composition may really crystallise or unmix.", "cell": "Number 4 of 6. One cell's values scatter about the glass's.", "atoms_in_the_cell": {"Ga": 17, "Sb": 23, "Se": 60}, "structure": {"method": "A learned potential's quench, last relaxed in r²SCAN+rVV10 by our DFT code.", "cubic_cell_side_angstrom": 14.385, "positions_angstrom": {"Ga": [[12.07, 4.75, 9.84], [3.61, 8.87, 11.9], [10.39, 11.46, 2.16], [14.05, 3.99, 12.24], [10.8, 8.69, 7.35], [10.38, 10.24, 10.15], [2.33, 13.5, 4.57], [0.86, 2.28, 3.68], [1.83, 5.86, 4.8], [13.85, 0.72, 6.35], [3.79, 3.79, 2.37], [7.03, 10.2, 11.39], [3.27, 7.53, 7.96], [4.13, 11.08, 9.13], [3.2, 7.74, 1.35], [13.81, 1.35, 9.41], [12.35, 12.08, 7.94]], "Sb": [[5.56, 6.76, 3.56], [6.45, 7.33, 9.25], [4.25, 0.32, 1.49], [0.22, 9.67, 0.31], [11.81, 11.43, 13.5], [2.81, 0.55, 8.25], [11.38, 6.06, 14.12], [6.12, 1.54, 10.11], [9.08, 13.85, 13.13], [14.14, 13.3, 1.45], [1.54, 1.04, 12.86], [3.75, 10.07, 4.45], [8.88, 3.25, 12.25], [9.5, 4.95, 7.56], [4.78, 12.02, 13.44], [9.96, 13.98, 5.09], [7.25, 10.42, 3.2], [0.06, 9.05, 6.23], [9.3, 6.52, 3.21], [0.2, 5.51, 1.66], [6.92, 1.46, 5.89], [10.46, 1.56, 1.45], [14.35, 9.09, 9.13]], "Se": [[9.68, 5.16, 10.17], [9.39, 5.02, 1.1], [8.2, 1.74, 0.12], [9.39, 13.71, 2.51], [11.84, 8.3, 9.51], [13.29, 0.9, 4.04], [2.82, 10.97, 11.13], [11.61, 0.34, 13.89], [4.63, 5.78, 1.13], [6.35, 10.0, 9.03], [13.9, 11.52, 9.62], [0.46, 2.51, 7.6], [3.86, 7.04, 10.32], [10.86, 12.34, 11.23], [12.56, 7.2, 1.75], [1.96, 3.46, 12.22], [12.1, 0.15, 7.99], [0.69, 12.06, 13.67], [10.13, 11.05, 7.83], [5.67, 9.19, 13.11], [9.64, 10.47, 4.21], [9.53, 10.59, 0.13], [9.27, 2.12, 4.93], [5.26, 6.5, 7.14], [7.37, 5.02, 4.14], [2.75, 1.42, 4.89], [2.01, 7.91, 13.57], [12.78, 11.24, 2.3], [4.08, 0.5, 13.11], [5.66, 2.34, 2.16], [6.25, 13.14, 0.99], [4.08, 2.66, 8.85], [12.88, 9.13, 12.84], [9.15, 0.98, 10.99], [7.87, 2.07, 8.22], [6.67, 12.55, 11.7], [3.85, 4.61, 4.65], [12.07, 4.83, 7.45], [8.95, 8.85, 11.39], [7.53, 8.03, 1.98], [7.64, 13.33, 5.93], [6.17, 9.4, 5.31], [4.39, 9.74, 1.86], [1.5, 7.63, 3.13], [4.49, 12.5, 4.81], [8.74, 7.5, 7.1], [12.87, 3.89, 0.07], [4.84, 13.3, 8.57], [6.45, 3.74, 11.56], [12.49, 2.53, 11.01], [14.24, 4.53, 4.14], [13.61, 6.02, 11.16], [2.9, 9.86, 7.49], [1.27, 6.45, 7.06], [12.15, 8.25, 5.46], [1.15, 14.31, 10.45], [0.88, 13.02, 6.56], [1.78, 12.29, 2.63], [1.76, 2.77, 1.49], [13.42, 11.68, 5.77]]}}, "density": {"method": "The volume that VASP's r²SCAN+rVV10 gave after the learned potential's quench.", "known_error": "It was about 4% under the measured density in 32 chalcogenide glasses and films.", "g_per_cm3": 4.87}, "thermal_conductivity": {"method": "Calculated by the harmonic theory of Allen and Feldman, in r²SCAN+rVV10 without spin, by our plane-wave PAW DFT code. That relaxed the cell's atoms again at its volume, to 0.003 eV/Å, and found its force constants by perturbation theory, at 420 eV and Γ. They were interpolated to 4×4×4 wavevectors, with the long-ranged forces of the Born charges. A mode's diffusivity sums its couplings to the others by the heat flux, and we gave that sum's delta function a Gaussian's standard deviation of 0.38 meV, which is four spacings of the lower half of the modes. The modes have Bose–Einstein statistics, and the structure is frozen at every temperature. Anharmonicity, the long free paths of sound waves, any electrons' heat and a film's interfaces are left out.", "known_error": "It usually reads low, and it failed its check on changes. For about 35 chalcogenide glasses and films at room temperature, it gave a median of about 0.75 of the measured value, and 0.6 to 1.15 for eight in ten. Most bulk selenides read about 0.7, as did Ge₂Sb₂Te₅, the best-measured film, while one laboratory's films and two Te-rich glasses mostly read high. It followed the changes among bulk Ge–Ga–Se glasses, but among like tellurides it did worse than assuming none. Other temperatures are unchecked, and many such glasses soften or crystallise below 600 K.", "at_300_k_w_per_m_k": 0.16, "along_x_y_and_z_at_300_k_w_per_m_k": [0.16, 0.155, 0.166], "by_temperature_w_per_m_k": {"100 K": 0.141, "150 K": 0.152, "200 K": 0.157, "250 K": 0.159, "300 K": 0.16, "400 K": 0.162, "500 K": 0.163, "600 K": 0.163}}, "dielectric_response": {"method": "Perturbation theory in r²SCAN+rVV10 by our DFT code, on one shifted k-point, with the ions' part from the harmonic modes at Γ. One soft mode can dominate that part in a cell.", "known_error": "These weren't checked against measurements, and defect levels in a quenched cell's gap can inflate them. In 99 chalcogenide cells the electronic constant was a median 6% above that of a method in VASP, and the static one 9%.", "electronic_dielectric_constant": 7.89, "static_dielectric_constant": 15.3, "mean_born_charges_e": {"Ga": 2.43, "Sb": 2.88, "Se": -1.79}}, "run_times": ["r²SCAN+rVV10 relaxation, perturbation theory with a field and Allen–Feldman sums in our DFT code (100 atoms): 3,229 s on 16 vCPUs (AMD EPYC)."]}